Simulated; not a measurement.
{"formula": "PrCo3P2", "space_group": "Pmmn", "property": "magnetic ground state among collinear orders", "method": {"name": "r²SCAN", "program": "our DFT code", "known_error": "On metals of V to Ni other than oxides and halides in our tests, it told rightly whether a magnet has a net moment or is an antiferromagnet in 82 of 96, made strong magnets' net moments 14% too large on average, and gave moments to 13 of 22 that have no magnetic order. Its competing phases and elements may have used any of our builds. Put on one zero, their energies agreed within 0.13 meV per atom in nine of ten, but about one magnetic run in fifty ended in another state."}, "notes": ["The moments are spins alone, and a site's is that within a sphere whose radius is about 0.4 of its atom's shortest bond.", "A label such as Co1 counts that element's sites, in the structure's order.", "The polarisation is averaged over about 0.1 eV.", "Moments that are too large can reverse the polarisation's sign, as they do in iron.", "Pr is calculated as trivalent, with its 4f electrons held in the core, so their moment and levels are left out. Its PAW file is pslibrary's, regenerated with an added f projector that was set by agreement with VASP.", "r²SCAN puts the magnetic metals Cr, Fe and Co too low in energy beside many of their compounds, so one that has been made can seem unstable, most of all where that element is among its competing phases.", "In our tests r²SCAN made most magnetic metals' net moments too large, a few by over half. A weak moment can be several times too large, and even a large one may not be real."], "caution": "Some of these results are doubtful; see the notes after them.", "structure": {"origin_choice": 2, "cell": {"a": 3.793, "b": 10.593, "c": 12.417}, "sites": [["Pr", "2a", 0.25, 0.25, 0.0181], ["Pr", "4e", 0.25, 0.0647, 0.2934], ["Co", "2a", 0.25, 0.25, 0.4863], ["Co", "2b", 0.25, 0.75, 0.3501], ["Co", "2b", 0.25, 0.75, 0.7958], ["Co", "4e", 0.25, 0.1353, 0.785], ["Co", "4e", 0.25, 0.5478, 0.0712], ["Co", "4e", 0.25, 0.5837, 0.5039], ["P", "2b", 0.25, 0.75, 0.1647], ["P", "2b", 0.25, 0.75, 0.6131], ["P", "4e", 0.25, 0.0981, 0.601], ["P", "4e", 0.25, 0.5512, 0.8884]], "relaxed_in": "r²SCAN", "starting_structure": "a calculated one from the Materials Project"}, "values": {"magnetic_order_without_4f_moments": "ferrimagnetic", "kind_of_order_is_decided_in_this_method": true, "net_moment_without_4f_moments_μB_per_formula_unit": 1.3, "magnetisation_without_4f_moments_T": 0.18, "site_moments_without_4f_moments_μB": {"Co1": 0.18, "Co2": 1.54, "Co3": -1.06, "Co4": 1.06, "Co5": 0.59, "Co6": 0.11}, "spin_polarisation_at_fermi_level_percent_without_4f_moments": 32, "list_of_orders": [{"order": "the ground state's order (spins opposed in none of the Co4–Co4 pairs at 2.43 Å, none of the Co4–Co5 pairs at 2.76 Å, none of the Co5–Co5 pairs at 2.78 Å, all of the Co3–Co5 pairs at 4.03 Å and all of the Co2–Co3 pairs at 5.53 Å)", "energy_meV_per_magnetic_atom": 0}, {"order": "spins opposed in none of the Co4–Co4 pairs at 2.43 Å, none of the Co4–Co5 pairs at 2.76 Å, none of the Co5–Co5 pairs at 2.78 Å, all of the Co3–Co5 pairs at 4.03 Å and none of the Co2–Co3 pairs at 5.53 Å", "energy_meV_per_magnetic_atom": 10.8}, {"order": "spins opposed in none of the Co4–Co4 pairs at 2.43 Å, none of the Co4–Co5 pairs at 2.76 Å, all of the Co5–Co5 pairs at 2.78 Å, 2/3 of the Co3–Co5 pairs at 4.03 Å and all of the Co2–Co3 pairs at 5.53 Å", "energy_meV_per_magnetic_atom": 16.3}, {"order": "spins opposed in all of the Co4–Co4 pairs at 2.43 Å, none of the Co4–Co5 pairs at 2.76 Å, none of the Co5–Co5 pairs at 2.78 Å, half of the Co3–Co5 pairs at 4.03 Å and none of the Co2–Co3 pairs at 5.53 Å", "energy_meV_per_magnetic_atom": 49}]}, "ground_state": {"method": "r²SCAN", "program": "our DFT code", "energy_above_hull_meV_per_atom": 47}, "notes_on_the_results": {"notes": ["By their coarse meshes of k-points, the list's energies can be several meV off.", "Spins are parallel out to 3.79 Å, and opposed in all of the Co3–Co5 pairs at 4.03 Å and in none of the Co4–Co5 pairs at 4.05 Å. That leaves out the Co atoms with smaller moments.", "This is the lowest state found from 62 collinear starts. The list's distances and energies, per magnetic atom, are from rougher runs with fewer k-points, on the structure relaxed from parallel spins. Some spins of a parallel start turned over by themselves, so there is no relaxed parallel state to compare with. The list leaves out further states, from +21 up. The atoms that count as magnetic here are 2/3 of the Co."]}}